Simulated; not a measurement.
{"formula": "CuIn5Te8", "space_group": "P-42m", "property": "band gap", "method": {"name": "HSE06, without phonons or spin–orbit coupling, but for the values that name the coupling", "program": "dft", "known_error": "In our tests on 80 compounds of Cu or Ag, HSE06 missed the measured gap by 0.35 eV on average, and was usually too narrow."}, "notes": ["The change that spin–orbit coupling makes to the gap is from HSE06 made self-consistent with it."], "values": {"band_gap_eV": 1.09, "gap_type": "direct", "valence_top_at": "Γ", "conduction_bottom_at": "Γ", "least_direct_gap_eV": 1.09, "band_gap_with_spin_orbit_eV": 0.86, "least_direct_gap_with_spin_orbit_eV": 0.86}, "measured": ["Measured on CuIn5Te8 (alloy, I-42m): band gap 0.94 eV (UV-vis absorption)."], "structure": {"cell": {"a": 6.21, "c": 12.395}, "sites": [["Cu", "1a", 0, 0, 0], ["In", "1b", 0.5, 0.5, 0.5], ["In", "4m", 0, 0.5, 0.2382], ["Te", "4n", 0.2244, 0.2244, 0.3845], ["Te", "4n", 0.258, 0.258, 0.8984]], "relaxed_in": "r²SCAN+rVV10", "starting_structure": "a guess, made by putting other elements into another crystal's structure, and relaxing or resizing it with learned potentials"}, "ground_state": {"method": "r²SCAN+rVV10", "program": "dft", "energy_above_hull_meV_per_atom": 7, "band_gap_eV": 0.67, "band_gap_with_spin_orbit_eV": 0.5, "magnetic_order": "none"}, "notes_on_the_results": {"notes": ["The remaining notes are on the crystal's structure and ground state.", "The crystal lies 7 meV per atom above another structure of this formula, one from the Materials Project in space group C2."]}, "run_times": {"this_property": ["HSE06 single point with band energies (14 atoms, 75 k-points, bands at 6 k-points): 41 s on 32 vCPUs (AMD EPYC).", "HSE06 single point (14 atoms, 75 k-points): 27 s on 32 vCPUs (AMD EPYC).", "HSE06 single point (14 atoms, 8 k-points): 14 s on 16 vCPUs (AMD EPYC).", "HSE06+SOC single point (14 atoms, 8 k-points): 75 s on 16 vCPUs (AMD EPYC).", "Together these used 60 vCPU-minutes."]}}